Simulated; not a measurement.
{"formula": "Ba2CuUO6", "space_group": "I4/m", "property": "altermagnetism and spin splitting", "method": {"name": "r²SCAN+U (U = 3 eV on Cu)", "program": "dft", "known_error": "Its classing of a given order agreed with a second analysis for all 137 antiferromagnets in our tests, so it is as sure as the calculated order and structure."}, "notes": ["The values leave out spin–orbit coupling.", "The remaining notes are on the crystal's structure and ground state.", "In our tests on ten oxides and oxychlorides of divalent Cu, the gap in r²SCAN with a U missed measured ones by 0.4 eV on average, and was from 1.0 too narrow to 0.4 too wide.", "With spin–orbit coupling a gap in r²SCAN+U is usually too narrow, so it needn't be nearer the real one than the gap without.", "r²SCAN+U can choose the wrong magnetic order, or give one to a crystal that really has none."], "values": {"is_altermagnet": false, "largest_spin_moment_within_a_sphere_μB": 0.69}, "structure": {"cell": {"a": 5.769, "c": 8.943}, "sites": [["Ba", "4d", 0, 0.5, 0.25], ["Cu", "2a", 0, 0, 0], ["U", "2b", 0, 0, 0.5], ["O", "4e", 0, 0, 0.2735], ["O", "8h", 0.2213, 0.265, 0]], "relaxed_in": "r²SCAN+U (U = 3 eV on Cu)", "starting_structure": "a calculated one from the Materials Project"}, "ground_state": {"method": "r²SCAN+U", "program": "dft", "energy_above_hull_meV_per_atom": 16, "magnetic_order": "antiferromagnetic"}, "notes_on_the_results": {"notes": ["In the calculated order, spins are opposed in all of the Cu–Cu pairs at 5.77 Å and in half at 6.05 Å. The real crystal's pattern can be another.", "It isn't an altermagnet, since a translation takes one spin's atoms to the other's, which makes the two spins' bands the same at every k-point. None of the orders that were searched is one."]}}